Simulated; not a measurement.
{"formula": "Fe3PdSb8", "space_group": "P2/m", "property": "magnetic moments under pressure", "method": {"name": "r²SCAN, from cells of slightly less and more volume with the shape and atoms relaxed, at 0 K", "program": "dft", "known_error": "In our tests of r²SCAN on three strongly magnetic metals, the net moment's fall with pressure was within 12% of the measured one in two of them, but three times too small in YFe₂, and in 29 crystals whose d ln m/d ln V was 1 or more, another meta-GGA found no magnetic order in half, and typically differed by a factor of two in the rest."}, "notes": ["The values leave out spin–orbit coupling.", "The remaining notes are on the crystal's structure and ground state.", "r²SCAN puts the magnetic metals Cr, Fe and Co too low in energy beside many of their compounds, so one that has been made can seem unstable, most of all where that element is among its competing phases.", "r²SCAN can give a metal moments that are too large, or that the real one lacks, and can choose the wrong order."], "caution": "The crystal's structure or ground state is in some doubt; see the notes after the results.", "structure": {"cell": {"a": 5.711, "b": 3.428, "c": 13.122, "beta": 89.89}, "sites": [["Fe", "1a", 0, 0, 0], ["Fe", "2n", 0.4996, 0.5, 0.7517], ["Pd", "1c", 0, 0, 0.5], ["Sb", "2m", 0.1994, 0, 0.6876], ["Sb", "2m", 0.2039, 0, 0.1791], ["Sb", "2n", 0.305, 0.5, 0.9282], ["Sb", "2n", 0.3199, 0.5, 0.4242]], "relaxed_in": "r²SCAN", "starting_structure": "a calculated one, made by putting other elements into a structure from the Materials Project or the Crystallography Open Database and relaxing it with the learned potential PET-OMat"}, "values": {"log_moment_slope_with_log_volume": 3.16, "hydrostatic_bulk_modulus_GPa": 77.7}, "ground_state": {"method": "r²SCAN", "program": "dft", "energy_above_hull_meV_per_atom": 58, "magnetic_order": "antiferromagnetic", "kind_of_order_is_decided_in_this_method": false}, "notes_on_the_results": {"notes": ["With 2% less and more volume (steps of 0.02 in ln V), and the shape and atoms relaxed, in the same magnetic order, the pressure changes by +1.71 and −1.39 GPa, which is a bulk modulus of 77.7 GPa. Each 1% of volume changes a by 0.07%, b by 0.69% and c by 0.24%, and the angles too.", "The integral of the spin density's size, which is 0.47 μB per atom, changes by −5.50% when squeezed and by +7.15% when stretched, so d ln m/d ln V is 3.16.", "The remaining notes are on the crystal's structure and ground state.", "The magnetic order is undecided, since the lowest states are too close to rank with confidence."]}, "run_times": {"this_property": ["r²SCAN relaxation in a fixed cell, 9 runs (24 atoms, 180 k-points, spin-polarised): from 2.5 min (3 steps) to 4.5 min (4 steps) on 16 vCPUs (Intel Xeon), summing to 29 min."]}}